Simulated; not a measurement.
{"formula": "Y2CoRhGa", "space_group": "Imm2", "property": "magnetic ground state among collinear orders", "method": {"name": "r²SCAN", "program": "dft", "known_error": "On metals of V to Ni other than oxides and halides in our tests, it told rightly whether a magnet has a net moment or is an antiferromagnet in 82 of 96, made strong magnets' net moments 14% too large on average, and gave moments to 13 of 22 that have no magnetic order. Its competing phases and elements may have used any of our builds. Put on one zero, their energies agreed within 0.13 meV per atom in nine of ten, but about one magnetic run in fifty ended in another state."}, "notes": ["The moments are spins alone, and a site's is that within a sphere whose radius is about 0.4 of its atom's shortest bond.", "The polarisation is averaged over about 0.1 eV.", "Moments that are too large can reverse the polarisation's sign, as they do in iron.", "r²SCAN puts the magnetic metals Cr, Fe and Co too low in energy beside many of their compounds, so one that has been made can seem unstable, most of all where that element is among its competing phases.", "In our tests r²SCAN made most magnetic metals' net moments too large, a few by over half. A weak moment can be several times too large, and even a large one may not be real."], "caution": "Some of these results are doubtful; see the notes after them.", "structure": {"cell": {"a": 4.196, "b": 8.341, "c": 5.507}, "sites": [["Y", "4d", 0, 0.2928, 0], ["Co", "2a", 0, 0, 0.2662], ["Rh", "2a", 0, 0, 0.7133], ["Ga", "2b", 0, 0.5, 0.5118]], "relaxed_in": "r²SCAN", "starting_structure": "a calculated one from the Open Quantum Materials Database"}, "values": {"magnetic_order": "ferromagnetic", "kind_of_order_is_decided_in_this_method": true, "net_moment_μB_per_formula_unit": 1.04, "magnetisation_T": 0.13, "site_moments_μB": {"Y": -0.07, "Co": 1.28, "Rh": 0.14}, "spin_polarisation_at_fermi_level_percent": 11, "list_of_orders": [{"order": "parallel spins", "energy_meV_per_magnetic_atom": 0}, {"order": "spins opposed in none of the Co–Co pairs at 4.20 Å, half at 5.42 Å and none at 5.51 Å", "energy_meV_per_magnetic_atom": 8.2}, {"order": "spins opposed in none of the Co–Co pairs at 4.20 Å, half at 5.42 Å and all at 5.51 Å", "energy_meV_per_magnetic_atom": 9.9}, {"order": "spins opposed in none of the Co–Co pairs at 4.20 Å, all at 5.42 Å and none at 5.51 Å", "energy_meV_per_magnetic_atom": 20}, {"order": "spins opposed in all of the Co–Co pairs at 4.20 Å, half at 5.42 Å and all at 5.51 Å", "energy_meV_per_magnetic_atom": 37}]}, "ground_state": {"method": "r²SCAN", "program": "dft", "energy_above_hull_meV_per_atom": 67}, "notes_on_the_results": {"notes": ["By their coarse meshes of k-points, the list's energies can be several meV off.", "This is the lowest state found from seven collinear starts. The list's distances and energies, per Co, are from rougher runs with fewer k-points, on the structure relaxed from parallel spins. With the two compared states relaxed and with the full k-points, the best other state of short period (spins opposed in none of the pairs at 4.20 Å, half at 5.42 Å and all at 5.51 Å) lies 8.7 meV per Co higher. An order that turns over less often, as with two layers up and two down, or unevenly, as with one spin in four, lies closer to parallel spins, at +7.9 meV per Co with the full k-points, but isn't counted as the best other state. The list leaves out further states, from +55 up."]}}